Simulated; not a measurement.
{"formula": "V2RhIr", "space_group": "Cmmm", "property": "relaxed structure and formation energy", "method": {"name": "r²SCAN", "program": "dft", "known_error": "On magnetic metals in our tests, it missed measured formation enthalpies by 0.08 eV per atom and volumes by 2% on average. Its competing phases and elements may have used any of our builds. Put on one zero, their energies agreed within 0.13 meV per atom in nine of ten, but about one magnetic run in fifty ended in another state."}, "notes": ["A learned potential took the relaxation's first steps, and DFT finished it. No distortion of lower symmetry was looked for, except any that an order of spins or orbitals brings, so the crystal may be unstable against one.", "The values with spin–orbit coupling rest on a further run, with no atom moved and the spins started along c. All the others leave it out.", "The hull is built from a list of measured and predicted phases of these elements, in the same method. Most of those were relaxed by a learned potential and then loosely by DFT, which in a few left the potential's cell as it was.", "In our tests the cohesive energies of 22 transition metals missed by 0.4 eV per atom on average, and a compound carries its elements' errors in proportion.", "The states at the Fermi level are averaged over about 0.1 eV.", "The formation energy is relative to bcc V, fcc Rh and fcc Ir.", "Our list of phases has no other structure of this formula, so none was compared.", "r²SCAN can give a metal moments that are too large, or that the real one lacks, and can choose the wrong order."], "caution": "Some of these results are doubtful; see the notes after them.", "values": {"formation_energy_eV_per_atom": -0.492, "energy_above_hull_meV_per_atom": 39, "cohesive_energy_eV_per_atom": 5.97, "band_gap_eV": 0.0, "states_at_fermi_level_per_eV_per_atom": 0.86, "unenhanced_sommerfeld_coefficient_mJ_per_K2_per_mol_of_atoms": 2.02, "density_g_per_cm3": 12.11, "volume_Å3_per_atom": 13.61, "magnetic_order": "antiferromagnetic", "kind_of_order_is_decided_in_this_method": true, "net_moment_μB_per_formula_unit": 0.0, "formation_energy_with_spin_orbit_eV_per_atom": -0.492, "band_gap_with_spin_orbit_eV": 0.0, "states_at_fermi_level_with_spin_orbit_per_eV_per_atom": 0.86, "dimensions_of_bonding": 3, "is_polar": false, "nearest_neighbours_Å": {"V–Ir": 2.65, "V–Rh": 2.65}, "neighbours": {"V": "4 Rh at 2.65 Å, 4 Ir at 2.65 Å and 4 V (2 at 2.74 and 2 at 2.75 Å) [cuboctahedron]", "Rh": "8 V at 2.65 Å, 2 Ir at 2.74 Å and 2 Rh at 2.75 Å [cuboctahedron]", "Ir": "8 V at 2.65 Å, 2 Rh at 2.74 Å and 2 Ir at 2.75 Å [cuboctahedron]"}, "lowest_mixture_of_other_formulas": [{"formula": "V3Ir", "space_group": "Pm-3n", "share_of_atoms": 0.333, "formation_energy_eV_per_atom": -0.563, "structure_is_from": "the Materials Project"}, {"formula": "VIr", "space_group": "Cmmm", "share_of_atoms": 0.333, "formation_energy_eV_per_atom": -0.605, "structure_is_from": "the Materials Project"}, {"formula": "VRh3", "space_group": "P6_3/mmc", "share_of_atoms": 0.333, "formation_energy_eV_per_atom": -0.424, "structure_is_from": "the Materials Project"}], "energy_above_that_mixture_meV_per_atom": 39}, "structure": {"cell": {"a": 5.486, "b": 7.226, "c": 2.746}, "sites": [["V", "4e", 0.25, 0.25, 0], ["Rh", "2c", 0.5, 0, 0.5], ["Ir", "2d", 0, 0, 0.5]], "relaxed_in": "r²SCAN", "before_relaxation": {"source": "a calculated one from the Alexandria database", "space_group": "Cmmm", "cell": {"a": 5.505, "b": 7.323, "c": 2.745}, "sites": [["V", "4e", 0.25, 0.25, 0], ["Rh", "2c", 0.5, 0, 0.5], ["Ir", "2d", 0, 0, 0.5]]}}, "notes_on_the_results": {"notes": ["The VRh₃ in the mixture lies 9 meV per atom below a measured form, which is in space group Pm-3m (COD 1523066).", "In its magnetic order, a distortion shifts atoms by up to 0.01 Å, which is averaged out in the structure that is given."]}, "run_times": {"relaxation_and_ground_state": ["The learned potential PET-OMat, first guess at the structure, which DFT may not use (4 atoms): 10 s on 4 vCPUs (Intel Xeon).", "r²SCAN single point, 11 runs: from 4 s (4 atoms, 640 k-points, light settings) to 47 s (8 atoms, 300 k-points, spin-polarised, light settings) on 4 vCPUs (Intel Xeon), summing to 3.9 min.", "r²SCAN single point, 4 runs (16 atoms, spin-polarised): from 7 s (160 k-points, light settings) to 88 s (936 k-points) on 16 vCPUs, summing to 2.1 min.", "r²SCAN relaxation, 7 runs: from 8 s (4 atoms, 704 k-points, spin-polarised, 5 steps) to 75 s (16 atoms, 936 k-points, spin-polarised, 6 steps) on 16 vCPUs, summing to 3.8 min.", "r²SCAN relaxation (4 atoms, 704 k-points, 5 steps): 14 s on 4 vCPUs (Intel Xeon).", "r²SCAN single point (8 atoms, 320 k-points, spin-polarised, light settings): 36 s on 4 vCPUs (Intel Xeon).", "r²SCAN relaxation (8 atoms, 7×7×7 k-mesh, spin-polarised, 8 steps): 1.9 min on 16 vCPUs (Intel Xeon).", "r²SCAN single point with band energies (16 atoms, 936 k-points, bands at 182 k-points, spin-polarised): 2.3 min on 16 vCPUs (Intel Xeon).", "r²SCAN single point with density of states (16 atoms, 108 k-points, 864-point k-mesh for the density of states, spin-polarised): 40 s on 16 vCPUs (Intel Xeon).", "r²SCAN+SOC single point with density of states (16 atoms, 108 k-points, 864-point k-mesh for the density of states): 2.5 min on 16 vCPUs (Intel Xeon).", "Together these used 3.9 vCPU-hours."]}}